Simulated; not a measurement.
{"formula": "CaVF6", "space_group": "P-1", "property": "Bader charges", "method": {"name": "r²SCAN+U (U = 1 eV on V), with Bader's analysis of the density", "program": "our DFT code", "known_error": "In our tests on over 100 crystals, our DFT code's and VASP's mean charges of an element differed by 0.01 e in the median, and by about 0.3 e at most, in perchlorates, where our DFT code's match a calculation with all the electrons."}, "notes": ["A Bader charge is not an oxidation state: in a salt it's usually smaller, and in an alloy it also counts how the atoms share the space.", "Our own script averages the atoms' charges, and gives any maximum of the density on a bond between two like atoms of a non-metal or metalloid to those atoms.", "The remaining notes are on the crystal's structure and ground state.", "The crystal's structure is within 0.1 Å of space group R-3.", "In our tests on five chlorides and bromides, the gap in r²SCAN with a U was up to 1.5 eV too narrow. We have tested no fluoride, whose gap may be several eV too narrow.", "r²SCAN+U can choose the wrong magnetic order, or give one to a crystal that really has none.", "A U can give moments to a compound with one d electron that really has none, as it does the metal SrVO₃, and VO₂, whose ions really pair.", "With a U, an order of the d orbitals can distort a crystal far more than it really does."], "caution": "The crystal's structure or ground state is in some doubt; see the notes after the results.", "structure": {"cell": {"a": 5.362, "b": 5.362, "c": 5.699, "alpha": 62.13, "beta": 62.45, "gamma": 60.53}, "sites": [["Ca", "1a", 0, 0, 0], ["V", "1h", 0.5, 0.5, 0.5], ["F", "2i", 0.1669, 0.3909, 0.7204], ["F", "2i", 0.2789, 0.8379, 0.2733], ["F", "2i", 0.3843, 0.7168, 0.7278]], "relaxed_in": "r²SCAN+U (U = 1 eV on V)", "starting_structure": "a calculated one from the Materials Project"}, "values": {"mean_charges_e": {"Ca": 1.73, "V": 2.47, "F": -0.7}, "mean_basin_volumes_Å3": {"Ca": 12.0, "V": 6.4, "F": 16.4}}, "ground_state": {"method": "r²SCAN+U", "program": "our DFT code", "energy_above_hull_meV_per_atom": 0, "magnetic_order": "ferromagnetic", "kind_of_order_is_decided_in_this_method": false}, "notes_on_the_results": {"notes": ["The basins leave out 3% of the cell, where the density is under 0.001 electrons per bohr³.", "The remaining notes are on the crystal's structure and ground state.", "The crystal's relaxation began in space group R-3 with 8 atoms in the primitive cell, and didn't keep that symmetry.", "The magnetic order is undecided, since the lowest states are too close to rank with confidence.", "The gap depends on the order: in r²SCAN+U and on the same k-points, another state, with opposed spins and no net moment, has a gap that is 0.07 eV wider."]}, "run_times": {"this_property": ["Our DFT code, r²SCAN+U single point with Bader charges (8 atoms, 392 k-points, spin-polarised): 29 s on 16 vCPUs (AMD EPYC)."]}}